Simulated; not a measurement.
{"formula": "RuPd3Al4", "space_group": "P4/mmm", "property": "orbital make-up of the electronic states", "method": {"name": "r²SCAN, with Löwdin's projections of the states", "program": "our DFT code", "known_error": "In our tests on 61 crystals, our DFT code and VASP agreed within 0.05 eV on a centre and 1 point on a share nine times in ten, but another choice of orbitals often changes a share by 10 to 60% of itself, and typically moves a centre by 0.1 eV, or by 0.3 for an early metal's d and 0.7 for a metal's p."}, "notes": ["Our DFT code projects the states on free atoms' orbitals, made orthogonal by Löwdin's method, and our own script averages over energy, so counts and shares are approximate.", "A shell's centre is the mean energy of the middle 80% of its filled states, over all its element's atoms, and its marks are the means around their 10% and 90% points. Its count includes its share of the bonds, so a formally empty shell has one too.", "Energies are from the Fermi level, and states are counted down to −12 eV, or −17 for Al 3p. A shell may have gaps between its marks, so its centre is a mean and needn't be a level. Weight in a distant band can pull a mark far out, and the centre too.", "Densities of states are of both spins, and are converged to about 5%, except beside narrow peaks and in dips. Those at the Fermi level are averaged over about 0.1 eV, so beside a steep edge they take in its tail.", "The rest of the states lies in shells that aren't named, such as most elements' outer s, or in no orbital, as between the atoms. Most metals' empty p shells aren't projected on, so their neighbours' counts and shares take in part of that weight."], "values": {"filled_shells": {"Ru 4d": {"electrons_per_atom": 7.7, "centre_eV": -2.43, "lower_mark_eV": -5.2, "upper_mark_eV": -0.8}, "Pd 4d": {"electrons_per_atom": 9.4, "centre_eV": -4.06, "lower_mark_eV": -6.0, "upper_mark_eV": -2.3}, "Al 3p": {"electrons_per_atom": 2.1, "centre_eV": -4.24, "lower_mark_eV": -7.8, "upper_mark_eV": -0.8}}, "states_at_the_fermi_level_per_eV_per_atom": 0.29, "mean_states_per_eV_per_atom_in_ranges_from_the_fermi_level": {"−1.5 to 0 eV": 0.49, "−0.3 to 0 eV": 0.35, "0 to 0.3 eV": 0.26, "0 to 1.5 eV": 0.24}, "shares_at_the_fermi_level_percent": {"Al 3p": 41, "Pd 4d": 28, "Ru 4d": 15, "the rest": 15}, "states_at_the_fermi_level_per_eV_per_atom_of_its_element": {"Ru 4d": 0.36, "Pd 4d": 0.22, "Al 3p": 0.24}}, "structure": {"cell": {"a": 3.024, "c": 12.196}, "sites": [["Ru", "1a", 0, 0, 0], ["Pd", "1b", 0, 0, 0.5], ["Pd", "2g", 0, 0, 0.2468], ["Al", "2h", 0.5, 0.5, 0.1144], ["Al", "2h", 0.5, 0.5, 0.3733]], "relaxed_in": "r²SCAN", "starting_structure": "a calculated one from the Alexandria database"}, "ground_state": {"method": "r²SCAN", "program": "our DFT code", "energy_above_hull_meV_per_atom": 30, "magnetic_order": "none"}, "notes_on_the_results": {"notes": ["Within 1.5 eV of the Fermi level the density of states, per eV and atom and averaged over about 0.1 eV, is highest (0.64) at −1.15 eV. Within 1.5 eV of the Fermi level it is lowest (0.21) at +1.35 eV."]}, "run_times": {"this_property": ["Our DFT code, r²SCAN single point with density of states (8 atoms, 432 k-points, 2,904-point k-mesh for the density of states): 14 s on 16 vCPUs (AMD EPYC)."]}}